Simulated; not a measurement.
{"formula": "YMg2Ga4", "space_group": "C2/c", "property": "relaxed structure and formation energy", "method": {"name": "r²SCAN", "program": "dft", "known_error": "On alloys and other crystals with few anions or none in our tests, it missed measured formation enthalpies by 0.05 eV per atom and volumes by 1.5% on average. Its competing phases and elements may have used any of our builds. Put on one zero, their energies agreed within 0.13 meV per atom in nine of ten, but about one magnetic run in fifty ended in another state."}, "notes": ["The hull is built from a list of measured and predicted phases of these elements, in the same method. Most of those were relaxed by a learned potential and then loosely by DFT, which in a few left the potential's cell as it was.", "In our tests the cohesive energies of 22 transition metals missed by 0.4 eV per atom on average, and a compound carries its elements' errors in proportion.", "The states at the Fermi level are averaged over about 0.1 eV.", "A label such as Ga1 counts that element's sites, in the structure's order.", "The formation energy is relative to hcp Y (ferromagnetic in r²SCAN, unlike the real metal; the moments lower that metal by about 40 meV per Y atom), hcp Mg and α-Ga.", "Our list of phases has no other structure of this formula, so none was compared."], "caution": "Some of these results are doubtful; see the notes after them.", "values": {"formation_energy_eV_per_atom": -0.388, "energy_above_hull_meV_per_atom": 42, "cohesive_energy_eV_per_atom": 3.09, "band_gap_eV": 0.0, "states_at_fermi_level_per_eV_per_atom": 0.41, "unenhanced_sommerfeld_coefficient_mJ_per_K2_per_mol_of_atoms": 0.96, "density_g_per_cm3": 4.95, "volume_Å3_per_atom": 19.97, "magnetic_order": "none", "dimensions_of_bonding": 3, "is_polar": false, "nearest_neighbours_Å": {"Ga–Ga": 2.44, "Mg–Ga": 2.77, "Y–Ga": 3.12}, "neighbours": {"Y": "12 Ga at 3.12 to 3.26 Å", "Mg": "6 Ga at 2.77 to 3.04 Å and 3 Mg (2 at 2.99 and 1 at 3.49 Å)", "Ga1": "3 Ga (1 at 2.44, 1 at 2.54 and 1 at 2.56 Å), 2 Mg at 2.77 and 2.78 Å and 4 Y at 3.12 to 3.25 Å", "Ga2": "4 Ga (1 at 2.54, 1 at 2.56 and 2 at 2.98 Å), 4 Mg at 2.79 to 3.04 Å and 2 Y at 3.20 and 3.26 Å"}, "shortest_distances_of_other_pairs_Å": {"Y–Mg": 3.73}, "lowest_mixture_of_other_formulas": [{"formula": "MgGa", "space_group": "Cmcm", "share_of_atoms": 0.571, "formation_energy_eV_per_atom": -0.173, "structure_is_by_analogy": true}, {"formula": "YGa2", "space_group": "P6/mmm", "share_of_atoms": 0.429, "formation_energy_eV_per_atom": -0.773, "structure_is_from": "the Materials Project"}], "energy_above_that_mixture_meV_per_atom": 42}, "structure": {"cell": {"a": 16.4, "b": 5.83, "c": 5.962, "beta": 101.18}, "sites": [["Y", "4e", 0, 0.2325, 0.25], ["Mg", "8f", 0.1958, 0.5194, 0.0861], ["Ga", "8f", 0.0758, 0.2743, 0.7874], ["Ga", "8f", 0.1569, -0.0089, 0.5869]], "relaxed_in": "r²SCAN", "before_relaxation": {"source": "a calculated one from the Alexandria database", "space_group": "C2/c", "cell": {"a": 16.491, "b": 5.854, "c": 5.909, "beta": 97.54}, "sites": [["Y", "4e", 0, 0.2295, 0.25], ["Mg", "8f", 0.1942, 0.4268, 0.1523], ["Ga", "8f", 0.0761, 0.2785, 0.79], ["Ga", "8f", 0.16, 0.0466, 0.5278]]}}, "notes_on_the_results": {"notes": ["DFT reaches this structure both by itself and after a learned potential has taken the relaxation's first steps. No distortion of lower symmetry was looked for, except any that an order of spins or orbitals brings, so the crystal may be unstable against one.", "The crystal's relaxation moved far from the starting structure.", "No lower state came from starting with parallel or opposed spins."]}, "run_times": {"relaxation_and_ground_state": ["The learned potential PET-MAD, first guess at the structure, which DFT may not use (14 atoms): 10 s on 4 vCPUs (AMD EPYC).", "r²SCAN single point, 5 runs (14 atoms): from 13 s (120 k-points, light settings) to 24 s (36 k-points, spin-polarised) on 4 vCPUs (AMD EPYC), summing to 93 s.", "r²SCAN single point, 8 runs: from 9 s (14 atoms, 120 k-points, spin-polarised, light settings) to 43 s (28 atoms, 60 k-points, spin-polarised, light settings) on 16 vCPUs, summing to 2.6 min.", "r²SCAN relaxation, 3 runs (14 atoms): from 16 s (160 k-points, 5 steps) to 24 s (378 k-points, 4 steps) on 16 vCPUs (AMD EPYC), summing to 56 s.", "r²SCAN single point with band energies (14 atoms, 200 k-points, bands at 258 k-points): 19 s on 16 vCPUs (AMD EPYC).", "Together these used 68 vCPU-minutes."]}}